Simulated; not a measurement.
{"formula": "La4GeBiSe2", "space_group": "P2/m", "property": "optical response and colour of a metal", "method": {"name": "r²SCAN+rVV10", "program": "dft", "known_error": "In our tests on 21 metals, its reflectance near 633 nm missed the measured one by 4 percentage points in the median, but by 19 to 28 in copper, TiN and AuAl₂, and in an earlier test by 38 in VN."}, "notes": ["The spectrum is that of independent particles, without local fields or spin–orbit coupling. The free electrons' damping isn't calculated, but taken as 0.1 eV. The transitions between bands are smeared by 0.1 eV, and their lifetimes, which would smooth peaks and dips, are left out.", "A reflectance is a flat surface's at normal incidence, and the colour is that of its mirror reflection in daylight. They and ε are means over polarisations. The film is free-standing and has that mean ε, and the sunlight is AM1.5G. The sphere is far smaller than the wavelength, and a value for a range is a mean over photon energy. The dip is the lowest clear local minimum from 390 to 750 nm, and its place is only rough.", "r²SCAN+rVV10 misplaces the f levels of La, so the transitions from or to them are unreliable.", "The lowest plasmon is taken as the first energy at which ε₁ rises through zero with an ε₂ under 2, or under 5 if that zero is sharp. The strongest peak of energy loss can lie far higher."], "values": {"unscreened_plasma_energy_of_free_electrons_eV": 3.09, "least_unscreened_plasma_energy_over_polarisations_eV": 2.98, "polarisation_of_plasmon_and_onset": "none, as they are those of the mean ε", "lowest_plasmon_eV": 0.82, "interband_onset_eV": null, "width_of_clear_window_above_plasmon_eV": 0.0, "reflectance_percent": {"450 nm": 33, "550 nm": 31, "633 nm": 30, "650 nm": 30}, "permittivity_at_633_nm": {"ε1": 6.6, "ε2": 6.9}, "dip_in_reflectance": {"wavelength_nm": 620, "reflectance_percent": 30}, "interband_ε2": {"0.5 eV": 1.5, "0.75 eV": 0.9, "1 eV": 3.3, "1.25 eV": 6.8, "1.5 eV": 8.8, "2 eV": 6.7, "3 eV": 8.2, "5 eV": 8.3}, "colour_CIELAB": {"L*": 63, "a*": -1, "b*": -3, "C*": 3}, "sunlight_absorbed_by_an_opaque_piece_percent": 65, "daylight_through_a_10_nm_film_percent": 48, "width_of_hyperbolic_range_eV": 0.0, "absorption_of_a_small_sphere_in_water_um2_per_um3": {"400 to 700 nm": 12, "700 to 1350 nm": 6.2}, "mean_interband_ε2_from_800_to_2500_nm": 4.2}, "structure": {"cell": {"a": 7.617, "b": 4.452, "c": 7.76, "beta": 109.58}, "sites": [["La", "2m", 0.2539, 0, 0.764], ["La", "2n", 0.2462, 0.5, 0.2378], ["Ge", "1a", 0, 0, 0], ["Bi", "1f", 0, 0.5, 0.5], ["Se", "1e", 0.5, 0.5, 0], ["Se", "1g", 0.5, 0, 0.5]], "relaxed_in": "r²SCAN+rVV10", "starting_structure": "a calculated one from the Alexandria database"}, "ground_state": {"method": "r²SCAN+rVV10", "program": "dft", "energy_above_hull_meV_per_atom": 46, "magnetic_order": "none"}, "notes_on_the_results": {"notes": ["The free electrons' plasma energy is 3.09 eV (3.2 along b, 3.1 nearly perpendicular to the bc plane and 3.0 at 4° from c). With the transitions between bands, the lowest plasmon lies at 0.82 eV, where the mean ε₁ rises through zero and ε₂, with the free electrons' part, is 2.9. With such a loss a zero counts only if its width is under a fifth of its energy, and this one's width is 0.13 eV, which depends on the assumed damping.", "Up to 8 eV, the mean ε₂ of the transitions between bands has local peaks of 8.8 at 1.5 eV and 8.7 at 2.7 eV. It is already over 1 at 0.3 eV, the lowest energy that is looked at, so no onset is given. But it falls under 1 higher up. Counting only energies below 5 eV, it stays there longest from 0.56 eV, and that stretch ends at 0.78 eV. It is over 1 at the plasmon, so no clear window, in which it would stay under 1, opens there.", "At 633 nm, depending on the polarisation, the reflectance runs from 29 to 32%, a contrast of 4 points by the unrounded values.", "Between 0.5 and 5 eV, a small sphere of it in water absorbs with its most prominent peak at 0.74 eV, where its cross-section for each volume is 20 μm² per μm³ and ε is −2.1 + 2.7i for the polarisation that absorbs most. By 5 eV that cross-section has risen further, to 44. The sphere's plasmon needs ε₁ near −3.5 and a small ε₂.", "From 6.13 eV to 6.52 eV, ε₁ is negative for one polarisation and positive for another, and that is the widest of several such stretches. But to count as hyperbolic it has to be larger in size than ε₂ in both, and no such range is 0.05 eV wide. Within that stretch it comes nearest at 6.28 eV, where ε is −1.0 + 8.3i along b and 0.88 + 7.1i nearly perpendicular to the bc plane."]}, "run_times": {"this_property": ["r²SCAN+rVV10 single point with independent-particle optics (8 atoms, 250 k-points, 169 bands, k·p interpolation between the k-points): 47 s on 16 vCPUs (AMD EPYC)."]}}